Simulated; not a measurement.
{"formula": "ZrTiSnC", "space_group": "P6_3mc", "property": "Mössbauer parameters", "of": {"nucleus": "119Sn"}, "method": {"name": "r²SCAN", "program": "dft", "known_error": "In our tests its isomer shifts missed 27 measured ones by 0.12 mm/s on average, and its splittings were typically a quarter off, and too large for tin(II)."}, "notes": ["The parameters are for atoms at rest. Velocities are for the γ ray of 23.87 keV. The splitting has the sign of eQVzz, for the excited level's tabulated quadrupole moment Q of −132 mb (Stone, IAEA, INDC(NDS)-0833, 2021).", "The isomer shift is against CaSnO₃ or SnO₂, from the density at the nucleus by a straight line that is fitted to the measured shifts of 27 sites. How well it ranks similar crystals hasn't been tested.", "Spin–orbit coupling is left out, which can move the gradients at and beside Sn. In our tests it moved some heavy elements' by next to nothing, and Bi's in Bi₂Se₃ by over half."], "values": {"sites": {"Sn": {"isomer_shift_mm_per_s": 2.07, "quadrupole_splitting_mm_per_s": 2.52, "Vzz_1e21_V_per_m2": -30.4, "asymmetry": 0, "Vzz_axis": "along c"}}}, "structure": {"cell": {"a": 3.27, "c": 14.239}, "sites": [["Zr", "2b", "1/3", "2/3", 0], ["Ti", "2b", "1/3", "2/3", 0.3339], ["Sn", "2b", "1/3", "2/3", 0.6733], ["C", "2a", 0, 0, 0.4083]], "relaxed_in": "r²SCAN", "starting_structure": "a calculated one from the Open Quantum Materials Database"}, "ground_state": {"method": "r²SCAN", "program": "dft", "energy_above_hull_meV_per_atom": 31, "magnetic_order": "none"}, "notes_on_the_results": {"notes": ["By Löwdin's projections, Sn's valence shell holds 1.46 s and 2.89 p electrons, of which the p orbital along the axis of Vzz holds 1.24 electrons, and the two across it 0.83 each on average. These counts move charge from anions to cations, so they compare only between sites with like neighbours, and to about 0.03 electron. In our tests such counts followed large changes of a gradient, but not always those of about 10%. In a few test crystals an s electron was worth about +3.6 mm/s of shift, and a p electron −0.4."]}, "run_times": {"this_property": ["r²SCAN single point with electric field gradients (8 atoms, 3,750 k-points): 18 s on 16 vCPUs (AMD EPYC).", "r²SCAN single point with electric field gradients (8 atoms, 1,805 k-points): 30 s on 4 vCPUs (AMD EPYC).", "r²SCAN single point (8 atoms, 900 k-points): 26 s on 4 vCPUs (AMD EPYC).", "Together these used 8.5 vCPU-minutes."]}}